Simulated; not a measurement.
{"formula": "Na2Mg2O3", "space_group": "P2_1/c", "property": "spin–orbit splittings at the band edges", "method": {"name": "r²SCAN with spin–orbit coupling", "program": "dft", "known_error": "In our tests on 11 semiconductors with no atom heavier than tellurium, r²SCAN's split-off energies were typically 5% under the measured ones (in Carrier and Wei, arXiv:cond-mat/0403409), while its gaps are usually too narrow, and its spin splittings have had only one test against measurement (Sakano et al., arXiv:1205.3005)."}, "notes": ["The bands, and so the gap, were made self-consistent with spin–orbit coupling, with no atom moved.", "The crystal has an inversion, which with time reversal keeps every level twofold, so no band's spins are split.", "Coordinates of k are in the reciprocal axes of the conventional cell.", "The remaining notes are on the crystal's structure and ground state.", "The gap in r²SCAN is typically 20 to 30% too narrow, by our tests."], "structure": {"cell": {"a": 5.798, "b": 5.978, "c": 5.843, "beta": 117.41}, "sites": [["Na", "4e", 0.1449, 0.1511, 0.4154], ["Mg", "4e", 0.3377, 0.6173, 0.5734], ["O", "2a", 0, 0, 0], ["O", "4e", 0.3753, 0.5988, 0.2489]], "relaxed_in": "r²SCAN", "starting_structure": "a calculated one, made by putting other elements into a structure from the Materials Project or the Crystallography Open Database and relaxing it with the learned potential PET-OMat"}, "values": {"r²SCAN_gap_without_the_coupling_eV": 3.31, "r²SCAN_gap_with_the_coupling_eV": 3.31, "valence_top_at": "zone-boundary point k = (0, 0.5, 0.5)", "conduction_bottom_at": "Γ", "valence_spin_splitting_meV": 0, "valence_spin_splitting_coefficient_α_eV_Å": 0, "conduction_spin_splitting_meV": 0, "conduction_spin_splitting_coefficient_α_eV_Å": 0}, "ground_state": {"method": "r²SCAN", "program": "dft", "energy_above_hull_meV_per_atom": 45, "magnetic_order": "none"}, "notes_on_the_results": {"notes": ["Without the coupling, neither edge is a threefold level that lies clear of the other bands, so no split-off energy is given."]}, "run_times": {"this_property": ["r²SCAN+SOC single point with band energies (14 atoms, 60 k-points, with a search for the band edges over many further k-points): 7 s on 16 vCPUs (AMD EPYC)."]}}